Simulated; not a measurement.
{"series": "Guests put into the same voids of amorphous TaC, in which only the guest changes", "guest": "Sn", "host": "amorphous TaC", "what": "One extra Sn atom, put in turn into each cell's roomiest void and the roomiest that lies 4.5 Å or more from that, and the lowest way that was found out of the place in which it comes to rest. That can be the site of a host atom, which it has pushed away. These are single hops, often uphill or with neighbours moving too, and not a path across the film.", "method": "Plane-wave PAW DFT in our DFT code, in neutral cells at the host's own lattice, with a Gaussian smearing of 0.1 eV and no vibrational terms. r²SCAN relaxed the atoms to about 0.025 eV/Å, and ran climbing-image elastic bands to 0.06, at the one k-point (¼, ¼, ¼) and without the program's default test that a top has only one unstable direction. Its energies are single points with a search for lower electronic states, on a shifted 2×2×2 mesh, with a smooth cutoff centred on 510 eV, and are extrapolated to no smearing. PBEsol and RPBE have the same structures, scaled to the host's volume in that functional, with no relaxation or search of their own, so a very low barrier can come out negative. They start from r²SCAN's state, or for a foreign guest from V to Ni afresh, with a moment on it.", "search": "The learned potential PET-MAD-S 1.6 let the guest fall, up to six times, to any lower state that it found within 2 Å or behind a barrier under 0.3 eV. It then pulled it in up to 16 directions until it rested in a well 2 Å or more away, and relaxed up to six of those paths. r²SCAN ran up to four of the lowest. From r²SCAN's start, another learned potential then made bands to up to 32 points around the guest, and r²SCAN ran up to three of the lowest. Where r²SCAN met a lower start, both searches proposed again from there, for up to six rounds in all. r²SCAN's lowest band from the last start that moves the guest 1.8 Å or more is given, with any that ends in a well preferred.", "definitions": "The solution energy is the cell's with the guest, less the host's and that of an atom of the guest's element. Where the host relaxed to a lower state once the guest was taken out, that state is the reference (host_settled_by_eV). The barrier is the path's top over its start, and the top over the element is the sum of those two. Any settling of the glass along the path counts in its top and end. An element's reference is its crystal, relaxed in each functional: white (β) Sn. A rate is (kT/h) exp(−barrier/kT), with that prefactor assumed, for a guest that is already at the start. It ignores the hop back, and so is no rate of diffusion. Neighbours lie within 0.45 Å of the sum of the two covalent radii. Charges and volumes are Bader's, and are null where the program warned of unstable basins at or beside the guest, and for Be, whose charges proved erratic. Moments are Hirshfeld's, and in a host that is otherwise no magnet a small one on the cell alone may be an artefact. atoms_near lists those within 3.6 Å of the guest, by their x, y and z from it in Å. band is at the one k-point, and gives each image's distance of the guest from its start in Å, and its energy in eV. Of the other bands, an unfinished one was usually stopped as too high, so its top is no saddle, and one to no well ends under 0.05 eV below its top. band's_warnings are the program's own codes. estimated_change_at_a_relaxed_volume_eV comes from the pressures and the bulk modulus, and isn't included in any value.", "lab_check": "This missed its check. It rests on three loose measurements of Cu's activation energy, with a mark of 25% on average. The last probably includes the energy of solution, and our mean top over the element is 58% under it. We found no value that we could use for amorphous Ta–N, Ta–Si–N, Ti–Si–N, W–N or a carbide. In 32 scored cases in metallic glasses the same barrier was on average 53% off, and too low in all. So these single hops' barriers and rates shouldn't be taken for those of long-range diffusion. No solution energy was checked.", "known_errors": "Sites differ, so in nitrides and carbides a case's mean solution energy has a standard error of about 0.24 eV (34% of its typical size), and its mean barrier one of 0.23 eV (18%). In other hosts those are 0.16 eV (26%) and 0.18 eV (16%). A missed path leaves a barrier too high, and a missed site leaves a solution energy too high and usually its barrier too low. A settling of the glass that no run exposed counts as binding, and leaves a solution energy too low. The later rounds of the search lowered the first round's top by over 0.1 eV in 161 of 791 voids. In 5% of hops the motion across the top is chiefly the host's, so the barrier of the guest's own step may differ. In 15 cases, a search twice as hard from another seed moved 90 solution energies by a mean of 0.24 eV (31% of their mean size): 22 down and 14 up by over 0.1 eV, and at worst by 2.0. It moved 88 barriers by a mean of 0.29 eV (22% of their mean size): 22 down and 24 up by over 0.1 eV, and at worst by 2.5. It moved those 15 cases' mean barriers by a mean of 0.16 eV (12% of their mean size). Going from the one k-point to the mesh moved 1309 barriers of voids and vacancies by a mean of 0.05 eV (5% of their mean size), and a 3×3×3 mesh then moved 16 voids' barriers by a mean of 0.02 eV (1% of their mean size). VASP's r²SCAN, on the same structures, differed from 23 barriers by a mean of 0.005 eV (0.5% of their mean size). The test of a top's order left 13 voids' barriers unchanged, 12 of them in metallic glasses. Three more, in trial cells of nitrides, gave no comparison, as the repeat found a lower start. No larger cell was tried.", "the_host": {"cells": "3 periodic cells with no surface, chosen from four or five for a low energy and no strong Bragg peak, though so small a cell can be partly ordered or demixed. Learned potentials quenched them from the melt (NEP89, under 1 GPa, at about 800 K/ps; PET-MAD-S 1.6 at about 400 K/ps). The learned PET-MAD-S 1.6 annealed each briefly and kept whichever of 440 or more local disturbances, swaps of unlike atoms among them, lowered it, and r²SCAN relaxed it to about zero stress. Such a glass can still settle further, and a deposited film can be more porous, less pure or crystalline.", "atoms_in_a_cell": {"C": 56, "Ta": 56}, "in_r²SCAN_without_spin": {"density_g_cm3": 13.17, "one_cell's_rough_bulk_modulus_GPa": 240, "states_at_the_Fermi_level_per_eV_and_atom": 0.29, "mean_Bader_charges_e": {"C": -1.66, "Ta": 1.66}}}, "over_the_voids": {"solution_energy_eV": {"count": 6, "mean": {"r²SCAN": 1.49, "PBEsol": 0.92, "RPBE": 1.5}, "r²SCAN's_range": [3.83], "r²SCAN's_standard_error": 0.56, "methods'_agreement_beyond_0.05_eV": {"on_each_member's_sign": {"agree": 6, "disagree": 0}, "on_each_pair's_order": {"agree": 14, "disagree": 0, "too_close_to_tell": 1}}}, "barrier_eV": {"count": 6, "mean": {"r²SCAN": 2.33, "PBEsol": 2.43, "RPBE": 2.19}, "r²SCAN's_range": [0.43, 4.9], "r²SCAN's_standard_error": 0.73, "methods'_agreement_beyond_0.05_eV": {"on_each_member's_sign": {"agree": 6, "disagree": 0}, "on_each_pair's_order": {"agree": 15, "disagree": 0}}}, "top_over_the_element_eV": {"count": 6, "mean": {"r²SCAN": 3.82, "PBEsol": 3.36, "RPBE": 3.7}, "r²SCAN's_range": [2.37, 6.71], "r²SCAN's_standard_error": 0.65, "methods'_agreement_beyond_0.05_eV": {"on_each_member's_sign": {"agree": 6, "disagree": 0}, "on_each_pair's_order": {"agree": 15, "disagree": 0}}}}, "voids": [{"cell": 1, "doubts": ["Some of these results are doubtful; see the notes after them."], "solution_energy_eV": {"PBEsol": 0.71, "RPBE": 1.21}, "barrier_eV": {"r²SCAN": 1.18, "PBEsol": 1.39, "RPBE": 1.17}, "top_over_the_element_eV": {"r²SCAN": 2.37, "PBEsol": 2.09, "RPBE": 2.38}, "end_over_start_eV": {"r²SCAN": 0.69, "PBEsol": 1.02, "RPBE": 0.82}, "log10_of_the_hop's_rate_per_s": {"100 °C": {"r²SCAN": -3.1, "PBEsol": -5.8, "RPBE": -2.9, "spread": 2.9}, "400 °C": {"r²SCAN": 4.3, "PBEsol": 2.8, "RPBE": 4.4, "spread": 1.6}}, "host_settled_by_eV": {"r²SCAN": 0.8}, "in_r²SCAN": {"start's_distance_from_the_void_Å": 0.2, "at_the_start": {"neighbours": {"Ta": {"count": 8, "shortest_Å": 2.75, "mean_Å": 2.99}}, "charge_e": -0.27, "volume_Å³": 21.6, "moment_μB": 0.0}, "host_atoms_displaced_over_1_Å_at_the_start": {"C": 2}, "rise_in_the_cell's_pressure_on_insertion_GPa": 1.96, "estimated_change_at_a_relaxed_volume_eV": {"solution_energy": -0.14, "barrier": -0.13}, "at_the_top": {"neighbours": {"C": {"count": 1, "shortest_Å": 2.3, "mean_Å": 2.3}, "Ta": {"count": 7, "shortest_Å": 2.62, "mean_Å": 2.94}}, "charge_e": -0.18, "volume_Å³": 21.8, "moment_μB": 0.0}, "moving_most_across_the_top": "the guest", "at_the_end": {"neighbours": {"C": {"count": 1, "shortest_Å": 2.32, "mean_Å": 2.32}, "Ta": {"count": 6, "shortest_Å": 2.62, "mean_Å": 2.86}}, "charge_e": -0.16, "volume_Å³": 21.9, "moment_μB": 0.0}, "jump_Å": 3.99, "neighbours_left_behind": 7, "other_atoms_that_moved_over_1_Å": ["Ta 1.4", "C 1.1"], "band": [[0.0, 0.0], [0.1, 0.02], [0.4, 0.08], [0.8, 0.35], [1.0, 0.46], [1.3, 0.69], [1.9, 1.04], [2.5, 1.13], [3.2, 1.16], [3.6, 1.02], [4.0, 0.75]], "other_bands'_tops_eV": ["1.16", "3.33 (unfinished)", "6.49 (unfinished)"], "proposed_paths_that_gave_no_band": 1, "moved_with_spin": false, "rise_in_the_cell's_pressure_from_start_to_top_GPa": 1.06}, "notes_on_the_results": {"doubts": ["The host settled by 0.8 eV around this guest, so its cell is no longer quite the one that other guests met."]}}, {"cell": 1, "doubts": ["Some of these results are doubtful; see the notes after them."], "barrier_eV": {"PBEsol": 1.62, "RPBE": 1.43}, "end_over_start_eV": {"PBEsol": 1.41, "RPBE": 1.26}, "log10_of_the_hop's_rate_per_s": {"100 °C": {"r²SCAN": -6.8, "PBEsol": -9.0, "RPBE": -6.5, "spread": 2.5}, "400 °C": {"r²SCAN": 2.2, "PBEsol": 1.0, "RPBE": 2.4, "spread": 1.4}}, "host_settled_by_eV": {"r²SCAN": 1.11}, "in_r²SCAN": {"start's_distance_from_the_void_Å": 0.3, "at_the_start": {"neighbours": {"C": {"count": 1, "shortest_Å": 2.32, "mean_Å": 2.32}, "Ta": {"count": 9, "shortest_Å": 2.7, "mean_Å": 3.07}}, "charge_e": 0.36, "volume_Å³": 18.2, "moment_μB": 0.0, "atoms_near": "C 0.96 1.47 1.52; C 0.30 -1.70 1.95; Ta -2.64 -0.07 0.56; Ta 2.58 0.88 0.24; C 2.42 -0.74 -1.10; C -2.19 2.00 -0.12; C 0.48 -2.82 -0.81; Ta -1.66 1.31 -2.16; Ta 1.36 0.48 -2.68; C 1.57 2.27 -1.34; Ta 1.95 -2.27 0.74; Ta -0.76 -1.79 -2.40; Ta -1.10 -2.99 0.70; C -2.38 -2.11 -0.79; Ta 1.49 -0.15 2.92; C -1.51 2.96 0.68; Ta -0.69 1.75 2.85; Ta -1.29 -1.05 3.13"}, "host_atoms_displaced_over_1_Å_at_the_start": {"C": 2, "Ta": 1}, "rise_in_the_cell's_pressure_on_insertion_GPa": 1.56, "estimated_change_at_a_relaxed_volume_eV": {"solution_energy": 0.01, "barrier": -0.05}, "at_the_top": {"neighbours": {"C": {"count": 3, "shortest_Å": 2.04, "mean_Å": 2.28}, "Ta": {"count": 7, "shortest_Å": 2.57, "mean_Å": 3.06}}, "charge_e": 0.67, "volume_Å³": 18.1, "moment_μB": 0.0}, "moving_most_across_the_top": "the guest", "at_the_end": {"neighbours": {"C": {"count": 4, "shortest_Å": 2.09, "mean_Å": 2.31}, "Ta": {"count": 8, "shortest_Å": 2.66, "mean_Å": 3.08}}, "charge_e": 0.66, "volume_Å³": 17.3, "moment_μB": 0.0}, "jump_Å": 2.17, "neighbours_left_behind": 5, "other_atoms_that_moved_over_1_Å": [], "band": [[0.0, 0.0], [0.1, 0.07], [0.1, 0.09], [0.3, 0.19], [0.9, 1.01], [1.5, 1.43], [2.2, 1.26]], "other_bands'_tops_eV": ["1.43", "1.52", "1.69", "3.96 (unfinished)", "5.62 (unfinished)"], "moved_with_spin": false, "rise_in_the_cell's_pressure_from_start_to_top_GPa": 1.2}, "notes_on_the_results": {"doubts": ["The host settled by 1.1 eV around this guest, so its cell is no longer quite the one that other guests met."]}}, {"cell": 2, "doubts": ["Some of these results are doubtful; see the notes after them."], "solution_energy_eV": {"r²SCAN": 3.83, "PBEsol": 2.94, "RPBE": 3.65}, "barrier_eV": {"r²SCAN": 0.43, "PBEsol": 0.54, "RPBE": 0.48}, "top_over_the_element_eV": {"r²SCAN": 4.27, "PBEsol": 3.48, "RPBE": 4.13}, "end_over_start_eV": {"r²SCAN": -1.16, "PBEsol": -0.75, "RPBE": -0.95}, "log10_of_the_hop's_rate_per_s": {"100 °C": {"r²SCAN": 7.1, "PBEsol": 5.6, "RPBE": 6.4, "spread": 1.5}, "400 °C": {"r²SCAN": 9.9, "PBEsol": 9.1, "RPBE": 9.5, "spread": 0.8}}, "in_r²SCAN": {"start's_distance_from_the_void_Å": 0.6, "at_the_start": {"neighbours": {"C": {"count": 3, "shortest_Å": 2.35, "mean_Å": 2.45}, "Ta": {"count": 10, "shortest_Å": 2.7, "mean_Å": 2.98}}, "charge_e": 0.35, "volume_Å³": 16.4, "moment_μB": 0.0, "atoms_near": "C -0.70 0.26 -2.23; C -0.33 -2.21 -1.08; C -0.67 -0.55 2.35; C 1.04 2.43 0.54; Ta 0.54 1.34 2.29; Ta -1.16 -2.29 0.92; Ta 0.66 1.88 -1.93; Ta 1.14 -1.07 -2.36; Ta 2.92 0.16 0.28; C -2.79 -0.97 0.19; Ta -2.33 0.73 1.70; Ta -2.11 -1.30 -1.77; Ta 1.22 -1.62 2.31; C 2.43 0.59 -1.79; Ta 1.50 -2.92 -0.35; C -2.68 2.07 -0.09; Ta -1.01 3.28 0.25; C 2.39 0.21 2.50; Ta -2.17 1.83 -2.19"}, "host_atoms_displaced_over_1_Å_at_the_start": {}, "rise_in_the_cell's_pressure_on_insertion_GPa": 1.26, "estimated_change_at_a_relaxed_volume_eV": {"solution_energy": -0.03, "barrier": -0.02}, "at_the_top": {"neighbours": {"C": {"count": 4, "shortest_Å": 2.26, "mean_Å": 2.38}, "Ta": {"count": 9, "shortest_Å": 2.67, "mean_Å": 2.91}}, "charge_e": 0.61, "volume_Å³": 15.0, "moment_μB": 0.0, "atoms_near": "C 0.77 2.10 0.32; C -0.70 0.36 -2.19; C -0.35 -2.17 -1.09; C -0.66 -0.42 2.35; Ta -1.17 -2.21 0.91; Ta 0.58 1.41 2.31; Ta 0.71 1.94 -1.90; Ta 1.12 -1.01 -2.38; Ta 2.85 0.38 0.20; C -2.76 -0.85 0.19; Ta -2.10 -1.21 -1.78; Ta 1.23 -1.53 2.28; Ta -2.35 0.82 1.73; C 2.46 0.66 -1.88; Ta 1.52 -2.80 -0.35; C -2.65 2.15 -0.08; C 2.40 0.32 2.49; Ta -0.99 3.40 0.26"}, "moving_most_across_the_top": "C, 2.3 Å from the guest", "at_the_end": {"neighbours": {"C": {"count": 4, "shortest_Å": 2.19, "mean_Å": 2.38}, "Ta": {"count": 9, "shortest_Å": 2.68, "mean_Å": 2.95}}, "charge_e": 0.47, "volume_Å³": 16.1, "moment_μB": 0.0}, "jump_Å": 3.44, "neighbours_left_behind": 9, "other_atoms_that_moved_over_1_Å": ["C 1.6"], "band": [[0.0, 0.0], [0.1, 0.51], [0.3, 0.43], [0.2, 0.25], [0.6, -0.08], [1.0, -1.64], [1.9, -2.08], [2.5, -1.21], [2.9, -0.72], [3.2, -0.84], [3.4, -1.18]], "band's_warnings": ["neb_end_point"], "other_bands'_tops_eV": ["1.16", "4.26", "1.37 (unfinished)", "1.40 (unfinished)", "1.87 (unfinished)"], "moved_with_spin": false, "rise_in_the_cell's_pressure_from_start_to_top_GPa": 0.48}, "notes_on_the_results": {"doubts": ["Between its ends the band dips 0.9 eV below both, so the barrier isn't that of leaving the lowest state on the way."]}}, {"cell": 2, "took_the_site_of_a_host_atom": "C", "solution_energy_eV": {"r²SCAN": 1.82, "PBEsol": 1.23, "RPBE": 1.82}, "barrier_eV": {"r²SCAN": 4.9, "PBEsol": 5.17, "RPBE": 4.45}, "top_over_the_element_eV": {"r²SCAN": 6.71, "PBEsol": 6.4, "RPBE": 6.27}, "end_over_start_eV": {"r²SCAN": 3.66, "PBEsol": 3.83, "RPBE": 3.25}, "log10_of_the_hop's_rate_per_s": {"100 °C": {"r²SCAN": -53.3, "PBEsol": -57.0, "RPBE": -47.2, "spread": 9.8}, "400 °C": {"r²SCAN": -23.5, "PBEsol": -25.6, "RPBE": -20.2, "spread": 5.4}}, "in_r²SCAN": {"start's_distance_from_the_void_Å": 3.3, "at_the_start": {"neighbours": {"C": {"count": 2, "shortest_Å": 2.16, "mean_Å": 2.38}, "Ta": {"count": 7, "shortest_Å": 2.73, "mean_Å": 2.97}}, "charge_e": 0.34, "volume_Å³": 19.6, "moment_μB": 0.0, "atoms_near": "C -1.57 0.83 1.23; C 0.03 1.99 -1.67; Ta 2.15 -1.60 -0.55; Ta -0.19 0.20 -2.73; C 1.59 -1.50 1.74; Ta -2.07 1.83 -0.62; Ta -0.95 -0.60 2.64; Ta 2.26 0.53 1.71; C -1.48 -2.17 1.34; C 3.24 0.23 -0.12; C 1.57 -1.07 -2.65; C 1.52 2.81 0.87; Ta 0.01 2.43 2.27; Ta -3.18 -0.78 0.84; Ta 0.41 -3.23 1.44"}, "host_atoms_displaced_over_1_Å_at_the_start": {"C": 3, "Ta": 1}, "rise_in_the_cell's_pressure_on_insertion_GPa": 2.51, "estimated_change_at_a_relaxed_volume_eV": {"solution_energy": -0.11, "barrier": -0.7}, "at_the_top": {"neighbours": {"C": {"count": 2, "shortest_Å": 2.27, "mean_Å": 2.31}, "Ta": {"count": 9, "shortest_Å": 2.57, "mean_Å": 3.08}}, "charge_e": 0.15, "volume_Å³": 18.6, "moment_μB": 0.0}, "moving_most_across_the_top": "the guest", "at_the_end": {"neighbours": {"C": {"count": 2, "shortest_Å": 2.24, "mean_Å": 2.32}, "Ta": {"count": 7, "shortest_Å": 2.59, "mean_Å": 2.74}}, "charge_e": -0.16, "volume_Å³": 17.6, "moment_μB": 0.0}, "jump_Å": 4.67, "neighbours_left_behind": 8, "other_atoms_that_moved_over_1_Å": ["C 1.7"], "band": [[0.0, 0.0], [0.4, 0.29], [1.1, 1.03], [1.4, 2.31], [1.4, 2.33], [1.9, 3.12], [2.8, 4.04], [3.5, 4.86], [4.1, 4.44], [4.6, 3.77], [4.7, 3.66]], "other_bands'_tops_eV": ["6.22", "2.85 (to no well)"], "proposed_paths_that_gave_no_band": 1, "moved_with_spin": false, "rise_in_the_cell's_pressure_from_start_to_top_GPa": 4.31}}, {"cell": 3, "doubts": ["Some of these results are doubtful; see the notes after them."], "solution_energy_eV": {"PBEsol": -0.93, "RPBE": -0.26}, "barrier_eV": {"r²SCAN": 4.23, "PBEsol": 4.12, "RPBE": 3.96}, "top_over_the_element_eV": {"r²SCAN": 3.83, "PBEsol": 3.19, "RPBE": 3.7}, "end_over_start_eV": {"r²SCAN": 2.77, "PBEsol": 2.71, "RPBE": 2.71}, "log10_of_the_hop's_rate_per_s": {"100 °C": {"r²SCAN": -44.3, "PBEsol": -42.7, "RPBE": -40.6, "spread": 3.7}, "400 °C": {"r²SCAN": -18.5, "PBEsol": -17.7, "RPBE": -16.5, "spread": 2.0}}, "host_settled_by_eV": {"r²SCAN": 0.8}, "in_r²SCAN": {"start's_distance_from_the_void_Å": 0.7, "at_the_start": {"neighbours": {"C": {"count": 1, "shortest_Å": 2.37, "mean_Å": 2.37}, "Ta": {"count": 8, "shortest_Å": 2.89, "mean_Å": 3.23}}, "charge_e": 0.26, "volume_Å³": 21.8, "moment_μB": 0.0}, "host_atoms_displaced_over_1_Å_at_the_start": {"C": 4, "Ta": 2}, "rise_in_the_cell's_pressure_on_insertion_GPa": 0.4, "estimated_change_at_a_relaxed_volume_eV": {"solution_energy": -0.02, "barrier": -0.22}, "at_the_top": {"neighbours": {"C": {"count": 4, "shortest_Å": 2.16, "mean_Å": 2.4}, "Ta": {"count": 7, "shortest_Å": 2.72, "mean_Å": 2.99}}, "charge_e": 0.58, "volume_Å³": 17.6, "moment_μB": 0.0}, "moving_most_across_the_top": "C, 2.5 Å from the guest", "at_the_end": {"neighbours": {"C": {"count": 4, "shortest_Å": 2.15, "mean_Å": 2.42}, "Ta": {"count": 7, "shortest_Å": 2.76, "mean_Å": 2.98}}, "charge_e": 0.43, "volume_Å³": 18.2, "moment_μB": 0.0}, "jump_Å": 3.49, "neighbours_left_behind": 9, "other_atoms_that_moved_over_1_Å": ["C 1.4", "C 1.3", "C 1.3"], "band": [[0.0, 0.0], [0.1, 0.64], [0.3, 1.64], [0.9, 2.63], [1.6, 3.38], [2.4, 4.15], [3.1, 4.33], [3.3, 4.4], [3.4, 3.99], [3.5, 3.13], [3.5, 2.81]], "other_bands'_tops_eV": ["5.10 (unfinished)", "7.75 (unfinished)"], "proposed_paths_that_gave_no_band": 1, "moved_with_spin": false, "rise_in_the_cell's_pressure_from_start_to_top_GPa": 2.19}, "notes_on_the_results": {"doubts": ["The host settled by 0.8 eV around this guest, so its cell is no longer quite the one that other guests met."]}}, {"cell": 3, "took_the_site_of_a_host_atom": "C", "solution_energy_eV": {"r²SCAN": 1.4, "PBEsol": 0.96, "RPBE": 1.47}, "barrier_eV": {"r²SCAN": 1.78, "PBEsol": 1.77, "RPBE": 1.65}, "top_over_the_element_eV": {"r²SCAN": 3.17, "PBEsol": 2.74, "RPBE": 3.12}, "end_over_start_eV": {"r²SCAN": 1.47, "PBEsol": 1.54, "RPBE": 1.41}, "log10_of_the_hop's_rate_per_s": {"100 °C": {"r²SCAN": -11.1, "PBEsol": -11.1, "RPBE": -9.4, "spread": 1.7}, "400 °C": {"r²SCAN": -0.2, "PBEsol": -0.1, "RPBE": 0.8, "spread": 1.0}}, "in_r²SCAN": {"start's_distance_from_the_void_Å": 1.2, "at_the_start": {"neighbours": {"C": {"count": 2, "shortest_Å": 2.32, "mean_Å": 2.46}, "Ta": {"count": 8, "shortest_Å": 2.75, "mean_Å": 3.04}}, "charge_e": -0.02, "volume_Å³": 20.5, "moment_μB": 0.0}, "host_atoms_displaced_over_1_Å_at_the_start": {"C": 3}, "rise_in_the_cell's_pressure_on_insertion_GPa": 2.18, "estimated_change_at_a_relaxed_volume_eV": {"solution_energy": -0.1, "barrier": -0.05}, "at_the_top": {"neighbours": {"C": {"count": 2, "shortest_Å": 2.39, "mean_Å": 2.47}, "Ta": {"count": 7, "shortest_Å": 2.74, "mean_Å": 3.04}}, "charge_e": 0.01, "volume_Å³": 22.3, "moment_μB": 0.0}, "moving_most_across_the_top": "Ta, 4.9 Å from the guest", "at_the_end": {"neighbours": {"C": {"count": 2, "shortest_Å": 2.25, "mean_Å": 2.4}, "Ta": {"count": 6, "shortest_Å": 2.75, "mean_Å": 3.08}}, "charge_e": 0.29, "volume_Å³": 20.9, "moment_μB": 0.0}, "jump_Å": 2.01, "neighbours_left_behind": 6, "other_atoms_that_moved_over_1_Å": ["Ta 2.0", "Ta 1.3"], "band": [[0.0, 0.0], [0.1, 0.28], [0.2, 1.14], [0.3, 1.48], [0.3, 1.83], [0.7, 1.66], [2.0, 1.6]], "other_bands'_tops_eV": ["4.27 (unfinished)"], "moved_with_spin": false, "rise_in_the_cell's_pressure_from_start_to_top_GPa": 0.57}}], "run_times": ["a search for paths on the learned potential PET-MAD-S 1.6 (113 atoms): 7,181 s on 16 vCPUs (AMD EPYC).", "r²SCAN relaxations and elastic bands in our DFT code, for a guest in a void, 12 runs (113 atoms): 19 to 94 s each on one H100.", "searches for saddles and their ends with a learned potential, and not DFT, 6 runs (113 atoms): 36 to 121 s each on one shared H100.", "r²SCAN relaxations and elastic bands in our DFT code, for a guest in a void, 2 runs (113 atoms): 795 to 1,828 s each on 16 vCPUs (AMD EPYC).", "searches for lower electronic states, and single points in r²SCAN, PBEsol and RPBE, in our DFT code, 4 runs (112 to 113 atoms): 1,764 to 6,654 s each on 16 vCPUs (AMD EPYC 9755, Intel Xeon).", "a search for paths on the learned potential PET-MAD-S 1.6, 2 runs (113 atoms): 1,277 to 1,640 s each on 4 vCPUs (AMD EPYC).", "searches for lower electronic states, and single points in r²SCAN, PBEsol and RPBE, in our DFT code, 6 runs (112 to 113 atoms): 33 to 103 s each on one H100.", "r²SCAN relaxation of an element's crystal in our DFT code (2 atoms): 33 s on 8 vCPUs (AMD EPYC).", "PBEsol relaxation of an element's crystal in our DFT code (2 atoms): 26 s on 8 vCPUs (AMD EPYC).", "RPBE relaxation of an element's crystal in our DFT code (2 atoms): 28 s on 8 vCPUs (AMD EPYC).", "searches for lower electronic states, and single points in r²SCAN, PBEsol and RPBE, in our DFT code, 2 runs (112 atoms): 33 to 38 s each on one H200."]}